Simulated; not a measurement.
{"formula": "CaRu2Ga3", "space_group": "P6/mmm", "property": "relaxed structure and formation energy", "method": {"name": "r²SCAN", "program": "dft", "known_error": "On alloys and other crystals with few anions or none in our tests, it missed measured formation enthalpies by 0.05 eV per atom and volumes by 1.5% on average. Its competing phases and elements may have used any of our builds. Put on one zero, their energies agreed within 0.13 meV per atom in nine of ten, but about one magnetic run in fifty ended in another state."}, "notes": ["A learned potential took the relaxation's first steps, and DFT finished it. No distortion of lower symmetry was looked for, except any that an order of spins or orbitals brings, so the crystal may be unstable against one.", "The hull is built from a list of measured and predicted phases of these elements, in the same method. Most of those were relaxed by a learned potential and then loosely by DFT, which in a few left the potential's cell as it was.", "In our tests the cohesive energies of 22 transition metals missed by 0.4 eV per atom on average, and a compound carries its elements' errors in proportion.", "The states at the Fermi level are averaged over about 0.1 eV.", "The formation energy is relative to fcc Ca, hcp Ru and α-Ga.", "The calculation leaves out spin–orbit coupling, which is strong on Ru, and can change or remove the moments, and with them the order and any gap.", "r²SCAN can give a metal moments that are too large, or that the real one lacks, and can choose the wrong order."], "structure": {"cell": {"a": 5.465, "c": 4.026}, "sites": [["Ca", "1a", 0, 0, 0], ["Ru", "2c", "1/3", "2/3", 0], ["Ga", "3g", 0.5, 0, 0.5]], "relaxed_in": "r²SCAN", "before_relaxation": {"source": "a calculated one from the Alexandria database", "space_group": "P6/mmm", "cell": {"a": 5.567, "c": 4.004}, "sites": [["Ca", "1a", 0, 0, 0], ["Ru", "2c", "1/3", "2/3", 0], ["Ga", "3g", 0.5, 0, 0.5]]}}, "values": {"formation_energy_eV_per_atom": -0.398, "energy_above_hull_meV_per_atom": 50, "cohesive_energy_eV_per_atom": 4.26, "band_gap_eV": 0.0, "states_at_fermi_level_per_eV_per_atom": 0.45, "unenhanced_sommerfeld_coefficient_mJ_per_K2_per_mol_of_atoms": 1.05, "density_g_per_cm3": 7.2, "volume_Å3_per_atom": 17.36, "magnetic_order": "antiferromagnetic", "kind_of_order_is_decided_in_this_method": true, "net_moment_μB_per_formula_unit": 0.0, "dimensions_of_bonding": 3, "is_polar": false, "nearest_neighbours_Å": {"Ru–Ga": 2.56, "Ca–Ru": 3.16}, "neighbours": {"Ca": "6 Ru at 3.16 Å, 12 Ga at 3.39 Å and 2 Ca at 4.03 Å", "Ru": "6 Ga at 2.56 Å, 3 Ca at 3.16 Å and 3 Ru at 3.16 Å", "Ga": "4 Ru at 2.56 Å, 4 Ga at 2.73 Å and 4 Ca at 3.39 Å [distorted icosahedron]"}, "lowest_mixture_of_other_formulas": [{"formula": "Ca2Ru5Ga9", "space_group": "I4/mmm", "share_of_atoms": 0.533, "formation_energy_eV_per_atom": -0.472, "structure_is_by_analogy": true}, {"formula": "CaRuGa2", "space_group": "Pnma", "share_of_atoms": 0.4, "formation_energy_eV_per_atom": -0.491, "structure_is_by_analogy": true}, {"formula": "Ru", "share_of_atoms": 0.067}], "energy_above_that_mixture_meV_per_atom": 50}, "notes_on_the_results": {"notes": ["Another structure of this formula, one from OQMD in space group Cmcm, lies 29 meV per atom below the crystal. That structure has a formation energy of −0.426 eV per atom and 18.1 Å³ per atom, and is listed with 12 atoms in its primitive cell. On its own mesh of k-points, that structure's gap is zero in r²SCAN."]}, "run_times": {"relaxation_and_ground_state": ["The learned potential PET-MAD, first guess at the structure, which DFT may not use (6 atoms): 9 s on 4 vCPUs (AMD EPYC).", "r²SCAN single point, 9 runs: from 4 s (6 atoms, 441 k-points, light settings) to 18 s (6 atoms, 972 k-points, spin-polarised) on 4 vCPUs (Intel Xeon), summing to 88 s.", "r²SCAN single point, 5 runs (12 atoms, spin-polarised): from 5 s (216 k-points, light settings) to 10 s (240 k-points, light settings) on 16 vCPUs, summing to 36 s.", "r²SCAN relaxation, 3 runs (spin-polarised): from 7 s (12 atoms, 245 k-points, 5 steps) to 19 s (6 atoms, 490 k-points, 7 steps) on 16 vCPUs (Intel Xeon), summing to 39 s.", "r²SCAN single point (6 atoms, 441 k-points, spin-polarised, light settings): 69 s on 4 vCPUs (Intel Xeon).", "r²SCAN single point with band energies (12 atoms, 486 k-points, bands at 95 k-points, spin-polarised): 11 s on 16 vCPUs (AMD EPYC).", "Together these used 34 vCPU-minutes."]}}